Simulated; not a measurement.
{"formula": "MnPd8Te2", "space_group": "C2/m", "property": "plasma frequency and Fermi velocity", "method": {"name": "r²SCAN", "program": "The DFT code and BoltzTraP2 26.3.1", "known_error": "In our tests on 28 metals, its plasma frequencies missed the measured ones by 13% in the median and were mostly too high, most of all in the magnets Fe and FeSn, at 1.7 and 2.6 times the measured."}, "notes": ["BoltzTraP2 interpolated the bands from 3335 irreducible k-points. The sums over the Fermi surface are at 300 K, without spin–orbit coupling. The plasma frequency is Drude's, unscreened. All electrons are taken to have one mean free path λ, which isn't calculated. Correlations that make electrons heavier are left out.", "These are the figures of the magnetic order that is given, and can change much with that order.", "The remaining notes are on the crystal's structure and ground state.", "r²SCAN can give a metal moments that are too large, or that the real one lacks, and can choose the wrong order."], "values": {"plasma_frequency_eV": 3.22, "rms_fermi_velocity_1e5_m_per_s": 4.2, "resistivity_times_mean_free_path_1e-16_ohm_m2": 21.9, "lowest_plasma_frequency_eV": 2.51, "highest_plasma_frequency_eV": 3.72, "resistivity_times_mean_free_path_along_best_axis_1e-16_ohm_m2": 17.9, "resistivity_times_mean_free_path_along_worst_axis_1e-16_ohm_m2": 31.6}, "structure": {"cell": {"a": 15.322, "b": 4.067, "c": 6.295, "beta": 109.48}, "sites": [["Mn", "2a", 0, 0, 0], ["Pd", "4i", 0.084, 0, 0.4544], ["Pd", "4i", 0.1747, 0, 0.9396], ["Pd", "4i", 0.3645, 0, 0.7991], ["Pd", "4i", 0.4639, 0, 0.2539], ["Te", "4i", 0.3084, 0, 0.338]], "relaxed_in": "r²SCAN", "starting_structure": "a calculated one from the Alexandria database"}, "ground_state": {"method": "r²SCAN", "program": "dft", "energy_above_hull_meV_per_atom": 21, "magnetic_order": "antiferromagnetic"}, "notes_on_the_results": {"notes": ["The plasma frequency is 3.72 eV at 17° from the normal to the ab plane, 3.31 along b and 2.51 at 17° from a, with a root mean square of 3.22. On their own k-mesh, these sums have 0.38 states per eV and atom at the Fermi level.", "The resistivity times λ is 17.9 × 10⁻¹⁶ Ω m² at 22° from the normal to the ab plane, 20.1 along b and 31.6 at 3° from [10−1], with a harmonic mean of 21.9."]}, "run_times": {"this_property": ["r²SCAN single point with band energies, 31 runs (22 atoms, 288 k-points, spin-polarised): from 80 s (bands at 64 k-points) to 3.4 min (bands at 245 k-points) on 16 vCPUs (AMD EPYC), summing to 69 min.", "BoltzTraP2, band interpolation and Boltzmann transport, 4 runs (22 atoms): from 5 s (16 bands, 64 irreducible k-points) to 11 s (18 bands, 1,227 irreducible k-points) on 4 vCPUs (AMD EPYC), summing to 28 s.", "BoltzTraP2, band interpolation and Boltzmann transport (22 atoms, 18 bands, 3,335 irreducible k-points): 33 s on 32 vCPUs (AMD EPYC).", "Together these used 19 vCPU-hours."]}}